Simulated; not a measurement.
{"material": "A free film of tetragonal (P4₂/nmc) ZrO2 with (112) faces, 8 layers of cations thick, at its crystal's own lattice, with 2 × (O replaced by 2 F) on each face of the cell", "series": ["A free film of tetragonal (P4₂/nmc) ZrO2 with (112) faces, 8 layers of cations thick, at its crystal's own lattice, with both faces ended alike. What changes is the ending.", "A free film of a compound in the phase tetragonal (P4₂/nmc) with (112) faces, 8 layers of cations thick, at its crystal's own lattice, with 2 × (O replaced by 2 F) on each face of the cell. What changes is the compound.", "A free film of ZrO2 with faces that come from the fluorite cube's {110}, 8 layers of cations thick, at its crystal's own lattice, with 2 × (O replaced by 2 F) on each face of the cell. What changes is the phase and its face.", "A free film of tetragonal (P4₂/nmc) ZrO2 with (112) faces, 8 layers of cations thick, at its crystal's own lattice, with n × (O replaced by 2 F) on each face of the cell. What changes is the number n."], "method": "Plane-wave PAW DFT in VASP 6.6.1, with static nuclei and a 600 eV cutoff, on a neutral periodic film of Zr16O28F8 with 14 Å of vacuum and a dipole correction. It was cut from the crystal's r²SCAN+rVV10 structure (indexed on a cell of 3.595, 3.595 and 5.204 Å at 90.0°, 90.0° and 90.0°), with a face of 5.084 × 7.275 Å at 90.0°. Energies are on a 2×1 k-mesh that is shifted off Γ. Levels are on a 2×2 one with Γ, which can miss a band's edge, and so are HSE06's energies, as differences from r²SCAN+rVV10's. One-shot HSE06 is HSE06's energy and levels on r²SCAN+rVV10's orbitals, without self-consistency. There is no vibrational energy, substrate or electrode. The learned potential PET-MAD, with an electrostatic term of ours, relaxed 519 arrangements of a face on 1 cut of the crystal, with the inside held, and then 16 whole films. It also relaxed 1 start made from the forms that like films take at another thickness or strain, in a smaller cell or in a like compound. With steps from PET-MAD, r²SCAN+rVV10 relaxed 2 structures, and this is the lowest that keeps the phase. The others ended -0.08 eV from it. No larger cell was searched, and no other phase unless this film or a like one fell into it. Every atom was free, with no symmetry. The other functionals' values are single points on that structure and on its crystal's. By our own marks, a film keeps its phase if at most a twentieth of its middle layers' bonds break, as few are new, and as vectors they lie within 0.3 Å of the crystal's on average, and keep 40% of the differences between their lengths. A bond that moves by over 1.2 Å counts as broken.", "known_errors": ["We have no measured energy for this sort of ending.", "The crystals' ionisation energies in HSE06, one-shot or self-consistent, against 9 from photoemission on oxides and GaN: 7% off on average (our mark is 10%), and 3 are too large in size; the changes between them are 71% off (mark 50%), and 24 of 27 go the right way. This missed our marks.", "A search with twice the effort, from another seed, found a lower form, by over 0.02 J/m², in 3 of 34 films with an ending or moved ions that keep their phase. The largest gain was 0.09 J/m², or 8% of their mean surface energy.", "The records give the forms so found, but a film with no such start may have missed as much.", "In PBEsol, Quantum ESPRESSO's energies for each area differ from VASP's by 1.1% on average, in 82 of our bare films.", "On average over the 319 of our bare ZrO2 films that had both, one-shot HSE06 differs from self-consistent HSE06 by 0.2% in the energy for each area, +0.05 eV (+0.6%) in the ionisation energy and +0.12 eV (+2.4%) in the gap."], "doubts": ["Some of these results are doubtful; see the notes after them."], "thickness_at_the_crystal's_density_nm": 1.45, "r²SCAN+rVV10_phase": "Of the 96 bonds that its middle has as cut, it has broken 0, and it has made 0 new. As vectors they lie 0.09 Å from the crystal's, and have 113% of the differences between their lengths. The coordination there is 6.2. So it keeps its phase. It is only metastable, as another film that was found lies 0.08 eV a cell (5 meV per cation) lower in r²SCAN+rVV10, at the same lattice. Of the 96 bonds that that one's middle has as cut, it has broken 12, and it has made 0 new. As vectors they lie 0.46 Å from the crystal's, and have 130% of the differences between their lengths. The coordination there is 6.6. So it has left its phase, as it was cut. Of the compound's crystals that we calculated, each turned and strained to fit, the nearest to its middle is polar orthorhombic (Pca2₁), with the atoms a root-mean-square 0.09 Å off, and the next is non-polar orthorhombic (Pbcn), at 0.32 Å.", "energies": {"about": "The film's energy over that of its crystal and the gases, for the area of its two faces, so it's their mean. The cell takes up 8 HF and gives off 4 H2O, as free molecules at 0 K.", "surface_energy_J_per_m2": {"r²SCAN+rVV10": -0.455, "r²SCAN": -0.656, "PBEsol": -0.537, "LDA": -0.474, "one-shot HSE06": -0.655}, "the_compound's_usual_phase": "monoclinic (P2₁/c)", "the_film's_energy_over_that_phase's_crystal_and_the_gases_meV_per_cation": {"r²SCAN+rVV10": -70.5, "r²SCAN": -109.6, "PBEsol": -76.3, "LDA": -82.1, "one-shot HSE06": -92.4}, "its_own_crystal's_part_of_that_meV_per_cation": {"r²SCAN+rVV10": 60.9, "r²SCAN": 79.8, "PBEsol": 78.7, "LDA": 54.7, "one-shot HSE06": 96.6}, "coverage": "5.41 × (O replaced by 2 F) per nm²", "energy_of_the_change_from_the_bare_film_eV": {"for": "each (O replaced by 2 F)", "r²SCAN+rVV10": -2.729, "r²SCAN": -2.669, "PBEsol": -2.426, "LDA": -2.667, "one-shot HSE06": -2.525, "methods_agree_on_the_sign": "yes"}}, "r²SCAN+rVV10_stress": {"about": "The film's stress beyond its crystal's, as the mean of its two faces. It's positive where a face would shrink, and x is along the cell's first axis.", "surface_stress_N_per_m": {"xx": -0.85, "yy": -0.67, "xy": -0.03}}, "levels_eV": {"the_top's_vacuum_over_the_bottom's": {"r²SCAN+rVV10": 0.0, "r²SCAN": 0.0, "PBEsol": 0.0, "LDA": 0.0}, "about_the_edges": "Against the vacuum beside each face. The film's own edges are its last filled and first empty levels, wherever in the film they lie. The crystal's edges are those of the bulk, placed by the mean potential at the middle layers' cations, so they leave out surface states and confinement.", "the_film's_own_edges": {"r²SCAN+rVV10": {"top": {"ionisation_energy": 9.51, "electron_affinity": 4.71}, "bottom": {"ionisation_energy": 9.51, "electron_affinity": 4.71}, "gap": 4.8}, "one-shot HSE06": {"top": {"ionisation_energy": 10.25, "electron_affinity": 4.21}, "bottom": {"ionisation_energy": 10.25, "electron_affinity": 4.21}, "gap": 6.03}}, "the_crystal's_edges": {"r²SCAN+rVV10": {"top": {"ionisation_energy": 9.45, "electron_affinity": 4.87}, "bottom": {"ionisation_energy": 9.45, "electron_affinity": 4.87}, "gap": 4.58}, "one-shot HSE06": {"top": {"ionisation_energy": 10.17, "electron_affinity": 4.38}, "bottom": {"ionisation_energy": 10.17, "electron_affinity": 4.38}, "gap": 5.8}}, "change_in_the_crystal's_ionisation_energy_from_the_bare_film_as_the_faces'_mean": {"r²SCAN+rVV10": 2.36, "one-shot HSE06": 2.35, "methods_agree_on_the_sign": "yes"}}, "r²SCAN+rVV10_structure": {"about": "Coordinations are Hoppe's effective ones, with their weighted bond lengths. An anion's charge is Bader's, with its hydrogens'. A face's anions are those down to 1.2 Å under its outer layer of cations.", "space_group_within_0.05_A": "P2_1/c", "its_cut_leaves_two_like_faces": true, "the_crystal": {"coordination": 6.7, "bond_A": 2.156, "bader_charge_e": 2.69, "anions": ["8 O on 4 cations at 2.23 Å, -1.34 e"]}, "layers_of_cations_from_the_top": {"coordination": [5.2, 6.7, 6.1, 6.3, 6.3, 6.0, 6.7, 5.2], "bond_A": [2.029, 2.152, 2.133, 2.143, 2.143, 2.133, 2.151, 2.029], "bader_charge_e": [2.73, 2.7, 2.68, 2.68, 2.68, 2.68, 2.7, 2.73]}, "spacings_between_them_A": [1.75, 1.878, 1.818, 1.836, 1.817, 1.879, 1.749], "their_changes_from_the_crystal's_percent": [-3.8, 3.3, 0.0, 1.0, -0.1, 3.4, -3.8], "each_face's_anions_and_any_foreign_ones_inside": {"top": ["2 F on 1 cation at 1.89 Å, -0.67 e", "2 F on 2 cations at 2.16 Å, -0.77 e", "2 O on 3 cations at 2.07 Å, -1.31 e"], "bottom": ["2 F on 1 cation at 1.89 Å, -0.67 e", "2 F on 2 cations at 2.16 Å, -0.77 e", "2 O on 3 cations at 2.07 Å, -1.31 e"]}, "cell_A": [[5.084, 0.0, 0.0], [0.0, 7.275, 0.0], [0.0, 0.0, 30.2]], "fractional_positions": {"F": "0.8818 0.8624 0.7689; 0.1183 0.3633 0.7688; 0.6708 0.1535 0.7188; 0.3319 0.6545 0.7188; 0.1687 0.2296 0.2813; 0.8285 0.7305 0.2812; 0.3820 0.5207 0.2312; 0.6172 0.0216 0.2311", "Zr": "0.0060 0.8169 0.7108; 0.9959 0.3166 0.7107; 0.5250 0.5858 0.6528; 0.4769 0.0858 0.6528; 0.0052 0.8318 0.5907; 0.9954 0.3318 0.5905; 0.5039 0.0713 0.5305; 0.4957 0.5715 0.5304; 0.0036 0.3132 0.4697; 0.9954 0.8134 0.4696; 0.5042 0.5529 0.4095; 0.4943 0.0528 0.4094; 0.9751 0.2978 0.3472; 0.0229 0.7978 0.3472; 0.5038 0.5668 0.2894; 0.4942 0.0666 0.2893", "O": "0.1863 0.0646 0.7008; 0.8164 0.5647 0.7007; 0.2641 0.3698 0.6611; 0.7392 0.8699 0.6610; 0.7506 0.3013 0.6443; 0.2522 0.8017 0.6442; 0.2419 0.1070 0.5979; 0.7589 0.6068 0.5978; 0.2565 0.5471 0.5846; 0.7438 0.0471 0.5846; 0.2514 0.8484 0.5370; 0.7478 0.3482 0.5370; 0.2489 0.2927 0.5238; 0.7500 0.7930 0.5238; 0.2499 0.5916 0.4763; 0.7491 0.0917 0.4763; 0.7510 0.5361 0.4632; 0.2478 0.0361 0.4631; 0.7547 0.8369 0.4156; 0.2434 0.3371 0.4155; 0.7410 0.2774 0.4023; 0.2569 0.7771 0.4023; 0.2481 0.0823 0.3558; 0.7490 0.5828 0.3557; 0.7612 0.0140 0.3391; 0.2356 0.5141 0.3389; 0.6838 0.3190 0.2994; 0.3134 0.8191 0.2993"}}, "notes_on_the_results": {"doubts": ["The bare film that its change counts from is only metastable, 0.11 J/m² over one that has left the phase, in r²SCAN+rVV10.", "No barrier towards the lower film was calculated, so this one may only rest on a shoulder on the way there."]}, "run_times": ["a crystal's r²SCAN+rVV10 relaxation in VASP, with steps from PET-MAD, 10 runs (12 to 24 atoms): 274 to 1,537 s each on 16 vCPUs (AMD EPYC, Intel Xeon).", "a search of the faces with the learned potential PET-MAD, 5 runs (48 to 52 atoms): 111 to 364 s each on 16 vCPUs (AMD EPYC, Intel Xeon).", "a film's r²SCAN+rVV10 relaxation in VASP, with steps from PET-MAD, 6 runs (48 to 52 atoms): 267 to 872 s each on 16 vCPUs (AMD EPYC, Intel Xeon).", "relaxations with the learned potential PET-MAD, 4 runs (48 to 52 atoms): 48 to 134 s each on 8 vCPUs (AMD EPYC, Intel Xeon).", "a film's single points in VASP, in r²SCAN+rVV10, r²SCAN, PBEsol and the LDA, with Bader's charges by critic2, 2 runs (48 to 52 atoms): 713 to 807 s each on 16 vCPUs (AMD EPYC, Intel Xeon).", "a film's one-shot HSE06 single point in VASP, after one in r²SCAN+rVV10, 2 runs (48 to 52 atoms): 776 to 1,193 s each on 16 vCPUs (AMD EPYC).", "a crystal's single points in VASP, in r²SCAN+rVV10, r²SCAN, PBEsol and the LDA, with Bader's charges by critic2 (12 atoms): 152 s on 8 vCPUs (Intel Xeon).", "a crystal's one-shot HSE06 single point in VASP, after one in r²SCAN+rVV10, 3 runs (12 atoms): 183 to 213 s each on 8 vCPUs (AMD EPYC).", "a crystal's single points in VASP, in r²SCAN+rVV10, r²SCAN, PBEsol and the LDA, with Bader's charges by critic2, 2 runs (12 atoms): 155 to 179 s each on 16 vCPUs (AMD EPYC).", "a film's HSE06 single point in VASP, after one in r²SCAN+rVV10 (48 atoms): 4,125 s on 32 vCPUs (Intel Xeon).", "a crystal's HSE06 single point in VASP, after one in r²SCAN+rVV10 (12 atoms): 835 s on 32 vCPUs (AMD EPYC).", "a molecule's r²SCAN+rVV10 relaxation in VASP, and its single points in the other functionals, 2 runs (2 to 3 atoms): 457 to 496 s each on 16 vCPUs (AMD EPYC).", "a crystal's r²SCAN+rVV10 relaxation in VASP, with steps from PET-MAD, 2 runs (12 atoms): 330 to 446 s each on 8 vCPUs (Intel Xeon)."]}